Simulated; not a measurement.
{"formula": "Sc4PtAl3", "space_group": "P4/mmm", "property": "electric field gradients and quadrupole couplings", "method": {"name": "r²SCAN", "program": "dft", "known_error": "These runs use's own PAW data, which differ from the ground state's."}, "notes": ["The gradients are for atoms at rest. Vzz is the tensor's principal value of largest size. A coupling is the size of eQVzz/h, for the isotope's tabulated quadrupole moment Q (Stone, IAEA, INDC(NDS)-0833, 2021). A site's number counts its element's sites in the structure's order.", "Spin–orbit coupling is left out, which can move the gradients at and beside Pt. In our tests it moved some heavy elements' by next to nothing, and Bi's in Bi₂Se₃ by over half.", "We haven't compared a gradient at Pt with measurement, so the known error doesn't cover it."], "structure": {"cell": {"a": 3.392, "c": 13.065}, "sites": [["Sc", "2g", 0, 0, 0.1169], ["Sc", "2g", 0, 0, 0.372], ["Pt", "1c", 0.5, 0.5, 0], ["Al", "1d", 0.5, 0.5, 0.5], ["Al", "2h", 0.5, 0.5, 0.2451]], "relaxed_in": "r²SCAN", "starting_structure": "a calculated one from the Alexandria database"}, "values": {"sites": {"Sc1": {"Vzz_1e21_V_per_m2": 0.88, "asymmetry": 0.0, "isotope": "45Sc", "quadrupole_coupling_size_MHz": 4.68, "highest_NQR_line_MHz": 1.0}, "Sc2": {"Vzz_1e21_V_per_m2": -0.13, "asymmetry": 0.0, "isotope": "45Sc", "quadrupole_coupling_size_MHz": 0.705, "highest_NQR_line_MHz": 0.151}, "Pt": {"Vzz_1e21_V_per_m2": -13.4, "asymmetry": 0.0, "Vzz_axis": "along c"}, "Al1": {"Vzz_1e21_V_per_m2": -0.04, "asymmetry": 0.0, "isotope": "27Al", "quadrupole_coupling_size_MHz": 0.145, "highest_NQR_line_MHz": 0.043}, "Al2": {"Vzz_1e21_V_per_m2": 0.25, "asymmetry": 0.0, "isotope": "27Al", "quadrupole_coupling_size_MHz": 0.885, "highest_NQR_line_MHz": 0.265}}}, "ground_state": {"method": "r²SCAN", "program": "dft", "energy_above_hull_meV_per_atom": 37, "magnetic_order": "none"}, "notes_on_the_results": {"notes": ["By Löwdin's projections in the DFT code, Pt's d orbitals hold 8.99 electrons, and dxy + dx²−y² − (dxz + dyz)/2 − dz² is +0.04, with z along the axis of Vzz. These counts move charge from anions to cations, so they compare only between sites with like neighbours, and to about 0.03 electron. A positive imbalance makes Vzz more positive, but uneven p orbitals, which aren't counted, often outweigh it.", "The gradient at Pt is what is left of large parts that cancel.", "At Sc1, Sc2, Al1 and Al2, a coarser mesh of k-points may change the gradient by up to a quarter, or by 0.04 × 10²¹ V/m² where it is small."]}, "run_times": {"this_property": ["r²SCAN single point with electric field gradients (8 atoms, 2,592 k-points): 2.1 min on 4 vCPUs (Intel Xeon).", "r²SCAN single point with electric field gradients on a coarser k-mesh as a check (8 atoms, 1,352 k-points): 25 s on 4 vCPUs (Intel Xeon).", "r²SCAN single point (8 atoms, 576 k-points): 16 s on 4 vCPUs (AMD EPYC).", "Together these used 11 vCPU-minutes."]}}